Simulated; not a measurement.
{"reaction": "AlMe(NH2)2 → AlMe(NH2) + NH2", "what": "Loss of NH2 from diamido(methyl)aluminium as a radical, in the gas", "ligands": {"Me": "methyl", "NH2": "amido"}, "about": "Each species is calculated as one uncharged molecule in vacuum, in its lowest form found, whatever its form in a real solid, liquid or vapour. Molecules are chosen to fill series, and some have never been made.", "series": ["Loss of NH2 from MMe(NH2)2 as a radical, in the gas", "Loss of X from AlMeX2 as a radical, in the gas", "Loss of NH2 from Al(NH2)2Z as a radical, in the gas", "Loss of NH2 from Al(NH2)ₙMe₃₋ₙ as a radical, in the gas"], "method": {"program": "The DFT code, in Gaussian basis sets, with all electrons and scalar relativity (X2C).", "structures": "Shapes, conformers and spins were searched with the learned potential OrbMol-v2. The lowest few of each spin were then relaxed in PBE0-D3(BJ), which also gave the harmonic vibrations. That used x2c-TZVPPall on C and H, and the energies' basis on other atoms.", "energies": "Single points on those structures, each with a search for lower electronic states, in x2c-TZVPPall (quadruple zeta from K on) with added diffuse functions, and with no counterpoise correction. Open shells are unrestricted, and so is a singlet where that lowers it. Each species has the spin that is lowest in ωB97M-V, which is the main method. ωB97M(2) is a double hybrid.", "CCSD(T)": "On restricted Hartree–Fock orbitals, in x2c-TZVPPall, plus MP2's change on going to x2c-QZVPPall with added diffuse functions. Hf to Hg instead have cc-pwCVTZ-PP and cc-pwCVQZ-PP, with core potentials. The valence is correlated, with any shells just under it, and the rest is frozen. It isn't extrapolated to a complete basis.", "thermal_terms": "An ideal gas at 1 bar, of rigid rotors with PBE0-D3(BJ)'s unscaled harmonic vibrations. The entropy of modes under about 100 cm⁻¹ is damped by Grimme's formula. Only one conformer counts, so entropies and free energies of floppy molecules are rough. All the methods share these terms, and the spin–orbit shift.", "charges_and_bond_orders": "Intrinsic charges and spin populations come from the DFT code's own form of intrinsic atomic orbitals, and bond orders are Wiberg–Mayer indices in similar orbitals.", "spin_orbit_coupling": "Only degenerate radicals' first-order lowering is counted, from their PBE0 orbitals, or for a free atom from the DFT code's built-in PBE atom."}, "check_against_measurements": "This reaction counts as unchecked, as the check had too few cases like it. On 36 measured main-group bond enthalpies (nearly all to H, halogens or alkyls, and none of them to Ga or In), ωB97M-V is off by a mean of 10 kJ/mol (3.1%), and passes the marks that were set beforehand.", "check_of_the_search": "Of 139 random reactions that were searched again, with 2.5 times the effort and other random starts, 0 of 263 species and 2 of 32 saddles came out over 4 kJ/mol lower. The largest fall in a barrier was 41 kJ/mol (13%). The reaction enthalpies moved by a mean of 0.1 kJ/mol (0.04%). That leaves out 1 whose repeat hadn't ended.", "products_less_reactants": {"enthalpy_at_298_K_kJ_per_mol": {"ωB97M-V": 460.2, "PBE0-D3(BJ)": 430.5, "r²SCAN-D4": 425.7, "ωB97M(2)": 454.4, "CCSD(T)": 449.8}, "agreement": "The 5 values agree on its sign. They span 35 kJ/mol, or 8% of ωB97M-V's.", "its_parts_kJ_per_mol": {"ωB97M-V electronic energy": 474.9, "spin–orbit shift": 0.0, "PBE0-D3(BJ) zero-point energy": -19.1, "heating to 298 K": 4.4}, "PBE0-D3(BJ)_entropy_at_298_K_J_per_mol_K": 164, "ωB97M-V_Gibbs_energy_at_1_bar_kJ_per_mol": {"298 K": 411, "500 K": 378, "700 K": 346}, "D3(BJ)_dispersion's_part_of_PBE0's_value_kJ_per_mol": 3.6}, "the_broken_bond_in_PBE0-D3(BJ)": {"ligand": "NH2", "distances_Å": {"Al–N": 1.774}, "bond_order": 0.91, "relaxed_force_constant_N_per_m": 381, "ligand's_intrinsic_charge_e": -0.43, "ligand's_Bader_charge_e": -0.82, "electronic_energy_to_part_the_unrelaxed_fragments_kJ_per_mol": 448, "their_relaxation_afterwards_kJ_per_mol": {"the rest": -1, "the ligand": -4}}, "ceilings_on_the_rate": {"method": "A rough ceiling, as no path was searched: the equilibrium constant, times the rate at which the two products would rejoin if every collision of hard spheres 5 Å across did so, and at most kT/h. A barrier to rejoining, a change of spin or the need to line up makes the real rate lower, perhaps by powers of ten. It's the forward rate alone, in the high-pressure limit, so a small molecule at a reactor's pressure can be far slower, and a surface far faster. The rates aren't checked against measurements, and an error of 10 kJ/mol changes one 8-fold at 300 °C. The methods share their entropies, whose error can be tenfold too, and isn't in the spread.", "200 °C": {"log10_of_the_rate_per_s": {"ωB97M-V": -32.2, "PBE0-D3(BJ)": -28.9, "r²SCAN-D4": -28.4, "ωB97M(2)": -31.6, "CCSD(T)": -31.1}, "spread_across_methods_in_powers_of_ten": 3.8, "in_ωB97M-V": {"set_by": "the products' parting", "ΔH_kJ_per_mol": 459, "log10_of_the_prefactor_of_exp(−ΔH/RT)_per_s": 18.5}}, "300 °C": {"log10_of_the_rate_per_s": {"ωB97M-V": -23.4, "PBE0-D3(BJ)": -20.7, "r²SCAN-D4": -20.3, "ωB97M(2)": -22.9, "CCSD(T)": -22.5}, "spread_across_methods_in_powers_of_ten": 3.2, "in_ωB97M-V": {"set_by": "the products' parting", "ΔH_kJ_per_mol": 458, "log10_of_the_prefactor_of_exp(−ΔH/RT)_per_s": 18.4}}, "400 °C": {"log10_of_the_rate_per_s": {"ωB97M-V": -17.2, "PBE0-D3(BJ)": -14.9, "r²SCAN-D4": -14.6, "ωB97M(2)": -16.8, "CCSD(T)": -16.4}, "spread_across_methods_in_powers_of_ten": 2.7, "in_ωB97M-V": {"set_by": "the products' parting", "ΔH_kJ_per_mol": 457, "log10_of_the_prefactor_of_exp(−ΔH/RT)_per_s": 18.2}}}, "species": [{"species": "AlMe(NH2)2", "name": "diamido(methyl)aluminium", "formula": "CH7AlN2", "spin": "singlet", "starts_relaxed": {"by the learned potential": 32, "by DFT, until clearly higher": 1}, "in_PBE0-D3(BJ)": {"bonds_to_the_centre": [{"ligand": "Me", "count": 1, "distances_Å": {"Al–C": 1.948}, "bond_order": 0.82, "relaxed_force_constant_N_per_m": 236, "ligand's_intrinsic_charge_e": -0.39}, {"ligand": "NH2", "count": 2, "distances_Å": {"Al–N": 1.773}, "bond_order": 0.91, "relaxed_force_constant_N_per_m": 381, "ligand's_intrinsic_charge_e": -0.43}], "angles_degrees": {"C–Al–N": [121], "N–Al–N": [118]}, "centre's_charge_e": {"intrinsic": 1.24, "Bader": 2.4}, "dipole_moment_D": 0.46, "highest_filled_level_eV": -6.83, "orbital_gap_eV": 6.35, "zero_point_energy_kJ_per_mol": 227.6, "entropy_at_298_K_J_per_mol_K": 339, "strongest_harmonic_infrared_bands_[cm⁻¹,km/mol]": [[366, 290], [813, 190], [872, 214], [1563, 82], [3709, 36]], "atoms_Å": "Al 0.000 0.000 0.000; C -1.658 -0.971 -0.319; H -2.521 -0.424 0.073; H -1.837 -1.121 -1.387; H -1.655 -1.955 0.155; N 1.181 -0.581 1.188; H 1.061 -1.414 1.739; H 2.058 -0.145 1.421; N 0.362 1.493 -0.887; H 1.181 2.066 -0.780; H -0.243 1.894 -1.583"}}, {"species": "AlMe(NH2)", "name": "amido(methyl)aluminium", "formula": "CH5AlN", "spin": "doublet", "⟨S²⟩_in_ωB97M-V": 0.751, "starts_relaxed": {"by the learned potential": 24, "by DFT, until clearly higher": 3}, "in_PBE0-D3(BJ)": {"bonds_to_the_centre": [{"ligand": "Me", "count": 1, "distances_Å": {"Al–C": 1.969}, "bond_order": 0.87, "relaxed_force_constant_N_per_m": 206, "ligand's_intrinsic_charge_e": -0.37}, {"ligand": "NH2", "count": 1, "distances_Å": {"Al–N": 1.777}, "bond_order": 1.02, "relaxed_force_constant_N_per_m": 368, "ligand's_intrinsic_charge_e": -0.4}], "angles_degrees": {"C–Al–N": [118]}, "centre's_charge_e": {"intrinsic": 0.77, "Bader": 1.55}, "centre's_intrinsic_spin_population": 0.85, "dipole_moment_D": 0.72, "highest_filled_level_eV": -5.21, "orbital_gap_eV": 3.35, "zero_point_energy_kJ_per_mol": 158.1, "entropy_at_298_K_J_per_mol_K": 309, "strongest_harmonic_infrared_bands_[cm⁻¹,km/mol]": [[330, 40], [412, 118], [710, 84], [805, 107], [1557, 44]], "atoms_Å": "Al 0.000 0.000 0.000; C 0.936 -0.036 -1.732; H 0.447 0.618 -2.458; H 0.940 -1.044 -2.155; H 1.972 0.293 -1.612; N 0.913 0.554 1.421; H 0.550 0.625 2.357; H 1.877 0.853 1.403"}}, {"species": "NH2", "name": "aminyl radical", "formula": "H2N", "smiles": "[NH2]", "spin": "doublet", "⟨S²⟩_in_ωB97M-V": 0.753}], "run_times": ["search over shapes, conformers and spins, with the learned potential OrbMol-v2, 3 runs (3 to 11 atoms): 13 to 64 s each on 4 vCPUs (AMD EPYC, Intel Xeon).", "PBE0-D3(BJ) relaxations and vibrations, in the DFT code, 3 runs (3 to 11 atoms): 11 to 67 s each on 4 vCPUs (AMD EPYC).", "single points in four functionals, with PBE0's charges and bond orders, in the DFT code, 3 runs (3 to 11 atoms): 13 to 59 s each on 4 vCPUs (AMD EPYC).", "CCSD(T) in a triple-zeta basis, and MP2 in a quadruple-zeta one, in the DFT code, 2 runs (8 to 11 atoms): 27 to 29 s each on 8 vCPUs (AMD EPYC).", "CCSD(T) in a triple-zeta basis, and MP2 in a quadruple-zeta one, in the DFT code (3 atoms): 6 s on 4 vCPUs (AMD EPYC).", "PBE0-D3(BJ) single points of the two unrelaxed fragments, in the DFT code (8 atoms): 4 s on 4 vCPUs (AMD EPYC)."]}